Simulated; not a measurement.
{"formula": "RbK2CrO4", "space_group": "Fmm2", "property": "magnetic ground state among collinear orders", "method": {"name": "r²SCAN+U (U = 1 eV on Cr)", "program": "dft", "known_error": "On oxides and halides with a U in our tests, it told rightly whether a magnet has a net moment or is an antiferromagnet in 158 of 184, missed measured ordered moments by 0.3 μB on average, and gave an order to 10 of 11 that really have none. Its competing phases and elements may have used any of our builds. Put on one zero, their energies agreed within 0.13 meV per atom in nine of ten, but about one magnetic run in fifty ended in another state."}, "notes": ["The moments are spins alone, and a site's is that within a sphere whose radius is about 0.4 of its atom's shortest bond."], "caution": "Some of these results are doubtful; see the notes after them.", "structure": {"cell": {"a": 8.288, "b": 9.815, "c": 7.213}, "sites": [["Rb", "4a", 0, 0, 0], ["K", "8b", 0.25, 0.25, 0.1963], ["Cr", "4a", 0, 0, 0.5066], ["O", "8c", 0, 0.1515, 0.3885], ["O", "8d", 0.1674, 0, 0.6431]], "relaxed_in": "r²SCAN+U (U = 1 eV on Cr)", "starting_structure": "a calculated one from the Alexandria database"}, "values": {"magnetic_order": "antiferromagnetic", "kind_of_order_is_decided_in_this_method": false, "net_moment_μB_per_formula_unit": 0.0, "site_moments_μB": {"Cr": [0.77, -0.77]}, "list_of_orders": [{"order": "the ground state's order (spins opposed in all of the Cr–Cr pairs at 5.49 Å, all at 6.09 Å and none at 6.42 Å)", "energy_meV_per_magnetic_atom": -0.6}, {"order": "spins opposed in all of the Cr–Cr pairs at 5.49 Å, none at 6.09 Å and all at 6.42 Å", "energy_meV_per_magnetic_atom": -0.4}, {"order": "spins opposed in half of the Cr–Cr pairs at 5.49 Å, half at 6.09 Å and half at 6.42 Å", "energy_meV_per_magnetic_atom": -0.4}, {"order": "spins opposed in none of the Cr–Cr pairs at 5.49 Å, all at 6.09 Å and all at 6.42 Å", "energy_meV_per_magnetic_atom": -0.3}, {"order": "parallel spins", "energy_meV_per_magnetic_atom": 0}]}, "ground_state": {"method": "r²SCAN+U", "program": "dft", "energy_above_hull_meV_per_atom": 38}, "notes_on_the_results": {"notes": ["By their coarse meshes of k-points, the list's energies can be several meV off.", "The lowest orders that were compared lie within 1 meV per magnetic atom of each other, so in this method the crystal would order only below about 10 K, if at all, unless other pairs of spins couple more strongly.", "The magnetic order is undecided, since the lowest states are too close to rank with confidence. One of them has a net moment of 1.0 μB per formula unit, and the values are for another. Spins are opposed in all of the Cr–Cr pairs at 5.49 Å and in all at 6.09 Å. The spins form alternating (001) layers, 3.6 Å apart.", "This is the lowest state found from seven collinear starts. The list's distances and energies, per Cr, are from rougher runs with fewer k-points, on the structure relaxed from parallel spins. With the full k-points, and relaxed only where that promised a gain, this state lies 0.6 meV per Cr below parallel spins. Relaxing this order promised next to no gain, so its structure is the one to which the parallel start relaxed. The gap depends on the order: in r²SCAN+U and on the same k-points, another state, with a net moment of 1.0 μB per formula unit, has a gap that is 0.14 eV narrower. The list leaves out further states, from −0.3 up.", "The electrons with a U may settle in several states, and this is the lowest that a search found in this cell.", "In our tests on oxides of tetravalent or pentavalent Cr, so narrow a gap in r²SCAN with a U was typically a quarter of HSE06's. So it may be several times too narrow, though the only one that we could set against measurement was too wide."]}}